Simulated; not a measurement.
{"material": "amorphous SiO₂/largely crystalline HfO₂ with an oxide layer of 50% Ca and 50% Ta", "family": "dipole layers between amorphous silica and largely crystalline hafnia", "design": {"dopant": "Ta", "codopant": "Ca", "share": 50}, "added_cations_1e14_per_cm2": {"Ca": 3.63, "Ta": 3.63}, "method": "Learned potentials made this structure. NEP89 quenched the two films, and PET-MAD relaxed them, and then, with every mass set to 25 u, melted the middle of the stack at 5000 K, held it at 3200 K for 4.5 ps, cooled it to 1400 K in 9 ps and then to 100 K, and relaxed it. r²SCAN at 500 eV (PAW, Γ point, dipole correction) then relaxed it for up to 12 steps, towards 0.12 eV/Å. Atoms tagged 0 stayed where the potentials put them, and those tagged 2 moved as one body. The undoped stacks' and crystalline oxides' values were calculated beforehand in the DFT code, with the same PAW files. A threshold shift is the vacuum step of a blank, which is the same stack with a layer of HfO₂, less this stack's.", "check_against_measurements": "This method missed its check: for six elements, differences between mean shifts were 0.32 V off, where 0.25 was allowed and predicting no change gives 0.44. That supports a large change's direction, and not its size. The other quantities are unchecked. No measured shift was compared for Ca.", "limits": "There is no silicon channel, gate metal or fixed charge, and the layer was put at the interface by hand. The potentials have no explicit long-range electrostatics. PET-MAD's energies favour large dipoles more than r²SCAN's do, so it probably exaggerates differences between layers. The slab's free faces can set its gap. The melt's height is fixed by an assumed volume for each oxide, which the added thickness mostly repeats.", "note": "This is one small glass. Its step scatters from glass to glass by 0.6 to 1.2 V, depending on the layer, so only the mean of many is a prediction. A state's shares are as the DFT code divides it among the atoms, and another division would give other shares.", "zero_of_the_shifts": "The blank only adds HfO₂ to HfO₂, which should shift nothing, yet its vacuum step lies 0.26 ± 0.05 V from that of the stack with no layer, for an unknown cause. So the zero of these shifts is unsure by about that much, and those from the blank were mostly more negative than the measured ones.", "threshold_shift_of_all_cells_V": {"mean": -0.554, "standard_error": 0.076, "cells": 128, "mean_from_the_stack_with_no_layer": -0.289}, "r2SCAN": {"vacuum_step_hafnia_less_silica_eV": -0.678, "slab_gap_eV": 4.176, "highest_filled_state_shares": {"O": 0.95, "Si": 0.0, "Hf": 0.05, "Ca": 0.0, "Ta": 0.0}, "lowest_empty_state_shares": {"O": 0.36, "Si": 0.0, "Hf": 0.17, "Ca": 0.01, "Ta": 0.46}, "threshold_shift_V": -0.288, "largest_force_left_eV_per_angstrom": 0.118, "dopants": {"Ca": {"effective_coordination_number": 4.78, "oxygen_bond_angstrom": 2.344, "share_of_its_oxygens_on_Si": 0.61, "share_of_its_oxygens_on_Hf": 0.39}, "Ta": {"effective_coordination_number": 5.49, "oxygen_bond_angstrom": 1.971, "share_of_its_oxygens_on_Si": 0.09, "share_of_its_oxygens_on_Hf": 0.87}}, "Si_O_Si_bridges": 43, "oxygens_on_one_Si": 10, "O_O_bonds": 0}, "HSE06_on_that_structure": {"vacuum_step_hafnia_less_silica_eV": -0.764, "slab_gap_eV": 5.276}, "structure_from_the_learned_potentials": {"cell_angstrom": [10.5, 10.5, 29.0], "elements": "O Si Si Si O O O Si O O O O O O O Si O O Si Si O O Si O O Si O O Si O Si O Si O Si O O O Si O O O O O Si Si O O O Si O O O O Si O O Si O O O O O Si O Si O Si Si Si O O O O Hf O O O Hf Hf O Hf O Hf Hf O O Hf O O O O Hf O O O O Hf Hf O O O Hf O O Hf O O O O Hf O Hf Hf O O Hf Hf Hf O O O O O O O O O Hf O O Hf Hf Hf Hf O O O O Hf O O O O Ca Ca O O O O O O Ta Ta Ta O Ca O O O O O Ca O O Ta", "tags": "0001010110010101001110110111000101111000000100001001010101111010110001011212121111122222121211121222222211212221121212112122121111212212112221111111111111111111111111", "positions_angstrom": [[7.743, 0.365, 5.466], [9.655, 6.299, 8.084], [7.18, 1.645, 6.341], [8.542, 6.153, 10.848], [1.966, 5.513, 5.668], [2.808, 3.932, 9.631], [10.245, 7.582, 7.299], [1.976, 9.315, 10.269], [0.611, 10.265, 10.518], [6.762, 8.245, 5.271], [7.498, 1.3, 7.919], [9.438, 8.562, 14.428], [8.402, 5.485, 7.434], [5.653, 0.322, 11.949], [0.429, 5.288, 8.006], [8.416, 7.991, 13.304], [3.124, 0.401, 6.692], [3.268, 7.054, 7.43], [4.287, 4.806, 12.954], [2.77, 3.147, 11.033], [7.093, 6.72, 10.473], [9.973, 4.476, 5.714], [5.542, 6.819, 10.852], [4.093, 2.183, 11.23], [5.882, 6.712, 7.259], [9.661, 4.159, 13.836], [5.426, 8.324, 11.426], [7.157, 9.966, 10.006], [1.796, 0.036, 7.562], [5.55, 1.588, 6.141], [4.544, 6.226, 8.017], [1.854, 7.935, 11.007], [3.195, 3.532, 8.109], [9.474, 6.637, 9.635], [9.071, 3.127, 11.341], [7.208, 7.17, 13.946], [8.294, 4.504, 10.741], [1.057, 1.199, 8.457], [6.973, 10.341, 8.468], [4.412, 6.795, 5.132], [4.245, 4.676, 7.634], [9.366, 8.758, 5.28], [4.045, 2.17, 8.217], [3.558, 0.702, 13.44], [7.913, 9.271, 5.86], [8.308, 4.665, 6.037], [7.144, 5.593, 5.233], [2.264, 9.379, 8.608], [5.208, 5.501, 11.75], [2.872, 6.86, 5.852], [5.365, 10.351, 8.11], [4.626, 6.589, 9.564], [7.734, 9.245, 7.509], [8.122, 4.677, 13.988], [6.051, 6.814, 5.647], [7.943, 2.34, 12.152], [7.751, 3.126, 6.011], [6.53, 9.544, 11.452], [9.15, 6.9, 12.187], [1.543, 2.136, 11.027], [2.875, 4.269, 12.203], [1.903, 3.441, 7.097], [10.168, 3.872, 12.272], [0.908, 4.65, 6.574], [3.696, 6.062, 13.743], [4.046, 0.65, 11.909], [0.64, 10.018, 6.591], [0.274, 8.526, 6.1], [4.538, 0.976, 7.259], [0.562, 1.301, 10.013], [1.712, 7.989, 5.462], [7.778, 9.211, 12.401], [0.403, 7.815, 16.996], [2.148, 5.806, 22.047], [9.892, 2.374, 19.709], [10.121, 2.31, 21.84], [1.822, 7.075, 14.946], [2.149, 9.306, 22.05], [4.582, 2.194, 19.787], [4.897, 5.862, 19.788], [0.539, 2.441, 18.073], [9.993, 5.885, 19.805], [0.882, 7.412, 20.197], [3.614, 9.305, 23.447], [6.279, 0.562, 22.345], [7.394, 2.313, 22.048], [4.866, 5.811, 21.863], [6.279, 7.56, 22.346], [9.649, 2.754, 14.586], [4.909, 0.559, 23.82], [5.774, 0.931, 15.895], [7.725, 4.062, 23.864], [7.203, 7.898, 18.477], [6.014, 3.96, 20.203], [0.757, 3.97, 20.165], [7.391, 9.312, 22.05], [2.768, 9.414, 18.299], [3.614, 2.304, 23.447], [8.871, 2.31, 23.428], [10.164, 7.56, 23.795], [7.723, 0.563, 23.863], [10.12, 5.809, 21.84], [3.613, 5.805, 23.445], [4.866, 9.31, 21.864], [8.774, 4.245, 19.384], [4.035, 0.26, 15.322], [2.466, 7.554, 23.864], [7.828, 7.689, 16.576], [2.466, 4.055, 23.863], [4.91, 7.556, 23.82], [1.035, 0.555, 22.328], [6.012, 7.694, 20.209], [1.869, 7.626, 18.492], [1.034, 4.055, 22.325], [3.347, 0.521, 20.006], [2.466, 0.555, 23.868], [7.424, 5.917, 15.513], [8.871, 5.809, 23.428], [1.926, 3.971, 18.331], [3.572, 4.436, 19.41], [10.165, 4.057, 23.796], [5.706, 9.425, 18.104], [10.162, 0.56, 23.796], [4.91, 4.059, 23.821], [8.654, 7.178, 19.523], [4.867, 2.312, 21.864], [6.409, 5.741, 18.394], [5.882, 0.589, 20.178], [4.523, 9.374, 19.754], [3.602, 7.431, 19.656], [2.149, 2.304, 22.049], [9.378, 9.185, 16.465], [1.034, 7.556, 22.325], [8.87, 9.31, 23.428], [7.003, 0.577, 17.587], [7.393, 5.81, 22.048], [0.799, 5.725, 18.24], [8.292, 9.584, 18.234], [7.724, 7.56, 23.862], [6.279, 4.061, 22.346], [10.12, 9.31, 21.84], [2.544, 0.889, 16.374], [0.714, 0.786, 20.024], [5.789, 2.376, 18.166], [0.463, 1.804, 15.914], [1.401, 6.587, 12.682], [9.348, 5.635, 16.299], [5.213, 3.638, 13.482], [1.606, 4.266, 16.353], [0.386, 10.412, 17.361], [7.274, 3.963, 16.576], [5.403, 6.13, 15.798], [7.116, 3.803, 18.41], [0.653, 5.951, 16.078], [3.764, 6.974, 15.485], [4.138, 8.781, 15.372], [6.16, 3.275, 11.419], [3.01, 2.237, 18.414], [3.015, 6.526, 17.176], [0.27, 5.278, 14.222], [3.217, 10.221, 10.918], [9.692, 2.171, 10.165], [7.357, 2.388, 14.602], [8.389, 0.471, 16.09], [8.187, 1.979, 18.65], [1.85, 0.619, 18.415]]}, "structure_after_r2SCAN": {"cell_angstrom": [10.5, 10.5, 29.0], "elements": "O Si Si Si O O O Si O O O O O O O Si O O Si Si O O Si O O Si O O Si O Si O Si O Si O O O Si O O O O O Si Si O O O Si O O O O Si O O Si O O O O O Si O Si O Si Si Si O O O O Hf O O O Hf Hf O Hf O Hf Hf O O Hf O O O O Hf O O O O Hf Hf O O O Hf O O Hf O O O O Hf O Hf Hf O O Hf Hf Hf O O O O O O O O O Hf O O Hf Hf Hf Hf O O O O Hf O O O O Ca Ca O O O O O O Ta Ta Ta O Ca O O O O O Ca O O Ta", "tags": "0001010110010101001110110111000101111000000100001001010101111010110001011212121111122222121211121222222211212221121212112122121111212212112221111111111111111111111111", "positions_angstrom": [[7.743, 0.365, 5.466], [9.655, 6.299, 8.084], [7.18, 1.645, 6.341], [8.523, 6.098, 10.826], [1.966, 5.513, 5.668], [2.785, 3.901, 9.626], [10.245, 7.582, 7.299], [1.973, 9.274, 10.257], [0.608, 10.22, 10.505], [6.762, 8.245, 5.271], [7.498, 1.3, 7.919], [9.353, 8.488, 14.413], [8.402, 5.485, 7.434], [5.631, 0.279, 11.964], [0.429, 5.288, 8.006], [8.364, 7.92, 13.271], [3.124, 0.401, 6.692], [3.268, 7.054, 7.43], [4.246, 4.776, 12.945], [2.756, 3.095, 11.019], [7.071, 6.648, 10.439], [9.973, 4.476, 5.714], [5.533, 6.781, 10.851], [4.089, 2.139, 11.195], [5.882, 6.712, 7.259], [9.599, 4.086, 13.791], [5.427, 8.287, 11.415], [7.141, 9.958, 10.002], [1.796, 0.036, 7.562], [5.55, 1.588, 6.141], [4.544, 6.226, 8.017], [1.85, 7.874, 10.95], [3.195, 3.532, 8.109], [9.46, 6.619, 9.63], [9.042, 3.053, 11.299], [7.135, 7.094, 13.868], [8.3, 4.451, 10.697], [1.057, 1.199, 8.457], [6.973, 10.341, 8.468], [4.412, 6.795, 5.132], [4.245, 4.676, 7.634], [9.366, 8.758, 5.28], [4.045, 2.17, 8.217], [3.484, 0.698, 13.398], [7.913, 9.271, 5.86], [8.308, 4.665, 6.037], [7.144, 5.593, 5.233], [2.264, 9.379, 8.608], [5.177, 5.471, 11.744], [2.872, 6.86, 5.852], [5.365, 10.351, 8.11], [4.615, 6.568, 9.561], [7.734, 9.245, 7.509], [8.058, 4.602, 13.905], [6.051, 6.814, 5.647], [7.9, 2.273, 12.091], [7.751, 3.126, 6.011], [6.516, 9.516, 11.446], [9.115, 6.838, 12.168], [1.53, 2.087, 11.026], [2.857, 4.213, 12.186], [1.903, 3.441, 7.097], [10.135, 3.766, 12.248], [0.908, 4.65, 6.574], [3.625, 6.033, 13.698], [4.03, 0.616, 11.89], [0.64, 10.018, 6.591], [0.274, 8.526, 6.1], [4.538, 0.976, 7.259], [0.556, 1.254, 10.009], [1.712, 7.989, 5.462], [7.769, 9.163, 12.375], [0.272, 7.747, 16.923], [1.897, 5.742, 21.993], [9.701, 2.306, 19.644], [9.87, 2.247, 21.786], [1.725, 7.03, 14.866], [1.898, 9.243, 21.996], [4.402, 2.134, 19.731], [4.693, 5.792, 19.737], [0.358, 2.371, 18.006], [9.81, 5.809, 19.75], [0.656, 7.352, 20.138], [3.364, 9.242, 23.393], [6.028, 0.499, 22.291], [7.144, 2.25, 21.994], [4.616, 5.748, 21.809], [6.028, 7.496, 22.292], [9.562, 2.693, 14.56], [4.659, 0.496, 23.766], [5.649, 0.861, 15.861], [7.474, 3.999, 23.81], [7.007, 7.81, 18.41], [5.816, 3.891, 20.149], [0.548, 3.906, 20.108], [7.141, 9.248, 21.996], [2.589, 9.338, 18.281], [3.364, 2.241, 23.393], [8.621, 2.247, 23.374], [9.913, 7.497, 23.741], [7.472, 0.5, 23.809], [9.869, 5.746, 21.786], [3.363, 5.742, 23.391], [4.616, 9.247, 21.81], [8.591, 4.171, 19.291], [3.916, 0.222, 15.277], [2.216, 7.491, 23.81], [7.686, 7.578, 16.533], [2.216, 3.992, 23.809], [4.659, 7.493, 23.766], [0.784, 0.492, 22.274], [5.807, 7.624, 20.147], [1.686, 7.552, 18.457], [0.784, 3.992, 22.271], [3.159, 0.457, 19.96], [2.215, 0.491, 23.814], [7.319, 5.837, 15.43], [8.621, 5.746, 23.374], [1.738, 3.901, 18.282], [3.366, 4.371, 19.375], [9.914, 3.994, 23.742], [5.522, 9.362, 18.055], [9.911, 0.496, 23.742], [4.659, 3.995, 23.767], [8.437, 7.054, 19.453], [4.617, 2.249, 21.81], [6.193, 5.655, 18.336], [5.679, 0.52, 20.126], [4.327, 9.299, 19.698], [3.397, 7.352, 19.617], [1.898, 2.24, 21.995], [9.237, 9.098, 16.443], [0.783, 7.493, 22.271], [8.62, 9.246, 23.374], [6.851, 0.496, 17.549], [7.143, 5.747, 21.994], [0.636, 5.664, 18.182], [8.119, 9.482, 18.18], [7.474, 7.496, 23.808], [6.028, 3.998, 22.292], [9.869, 9.246, 21.786], [2.422, 0.791, 16.347], [0.517, 0.724, 19.971], [5.61, 2.316, 18.11], [0.34, 1.666, 15.855], [1.378, 6.528, 12.638], [9.251, 5.591, 16.177], [5.183, 3.617, 13.475], [1.502, 4.213, 16.305], [0.232, 10.324, 17.32], [7.138, 3.91, 16.514], [5.291, 6.102, 15.738], [6.925, 3.745, 18.35], [0.562, 5.896, 16.004], [3.653, 6.943, 15.451], [4.033, 8.749, 15.307], [6.146, 3.279, 11.436], [2.833, 2.175, 18.368], [2.866, 6.49, 17.121], [0.218, 5.203, 14.152], [3.213, 10.166, 10.913], [9.676, 2.105, 10.13], [7.295, 2.29, 14.6], [8.252, 0.398, 16.058], [7.995, 1.903, 18.613], [1.692, 0.553, 18.394]]}, "run_times": ["melt and quench of 2 cells with the learned potential PET-MAD, 64 runs (166 atoms): 2,098 to 5,606 s each on 4 vCPUs (AMD EPYC, Intel Xeon).", "r²SCAN relaxation, 128 runs (166 atoms): 123 to 838 s each on 16 vCPUs (AMD EPYC, Intel Xeon).", "HSE06 single point, 4 runs (166 atoms): 647 to 908 s each on 16 vCPUs (AMD EPYC, Intel Xeon)."]}